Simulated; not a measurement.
{"series": "NH₂ on the dangling bonds in a stack of nitrided SiO₂ on 4H-SiC(11-20)", "what_changes": "the site", "about": "These values are gathered from the members' own records, and the series may have further members that aren't given here. A pair of members is compared in the methods that have both. The methods disagree on it if two put it in opposite orders, each by more than any stated margin, and it's otherwise too close to tell if one is within that margin. Signs are counted likewise. A percentage is null where the mean size is within the margin. Agreement between methods doesn't show that they're right.", "quantities": [{"quantity": "the binding energy against the free atoms or radicals, in eV, with the Fermi level at mid-gap in 4H-SiC", "methods_and_checks": ["Plane-wave PAW DFT, with waves that fade out about a cutoff of 510 eV and end at 561, the one k-point (¼, ¼, ¼) and 0.01 eV of Gaussian smearing. The meta-GGA r²SCAN and the screened hybrid HSE06 each relaxed all the atoms, at a fixed lattice. The learned potential PET-MAD proposed the forms. Each defect is in its lowest held charge, and a group such as OH is whole unless a note says otherwise. A layer's band edges are calculated apart, in the same functional on a k-mesh, and lined up by the potential at its inner atoms. They are the bulk material's, and lack a thin layer's confinement, though a monolayer's are those of the lone sheet. A crystal's have r²SCAN's shift from spin–orbit coupling, which nothing else has, and a glass's lie in the tails of its bands. Against 10 measured activation energies of H₂'s reaction with dangling bonds and of the H's loss, with zero-point terms, HSE06 was 0.35 eV off on average (16% of their size). That missed our marks, but beat predicting no change between like cases. The others' mean misses were: HISS 0.36 eV (17%), r²SCAN 0.39 eV (18%). At the Si and Ge of a channel, its barriers counted from H₂ in the gas were on average 0.33 eV too low (21%), and its energies to free an H atom 0.48 eV too high (18%). Some of the measured barriers count from H₂ dissolved in the oxide, which could move that first error by 0.1 eV (6%) either way. Those are all in Si, SiGe, SiC or SiO₂, and no other material's, passivant's or step's energy was checked. r²SCAN's anharmonic X–H stretches were on average 2.6% from 12 measured ones, some of them on free surfaces. That failed our check, as it did no better between like cases than predicting no change. Against 10 measured levels of dangling bonds at Si and SiC under SiO₂, HSE06 was 0.58 eV off on average (28% of the gap). That failed our check, as it did no better between like cases than predicting no change. On Si its +1/0 levels were on average 0.31 eV too low (28%), and its 0/−1 levels 0.13 eV too high (12%). On SiC those of a C adatom over a second-layer C, which may not be the measured centre, were 2.01 eV too high (62%). On the hollow site, which was tried afterwards, its +1/0 level was 0.43 eV too low (13%), and its 0/−1 level 0.92 eV too high (28%). Against 46 measured levels of main-group defects in bulk crystals, placed in the middle of such stacks' channels, HSE06 gave a value for 43, and was 0.13 eV off on average (7% of the gap). That missed our marks, but beat predicting no change between like cases. Against 24 measured levels of transition metals placed likewise, HSE06 was 0.18 eV off on average (13% of the gap). That passed our check. Against 9 measured levels in insulators, which are less surely assigned, HSE06 gave a value for 7, and was 0.54 eV off on average (8% of the insulator's calculated gap), mostly too low. That missed our marks, but beat predicting no change between like cases. Against 36 measured valence offsets at insulators, HSE06 was 0.73 eV off on average (36% of their size), mostly too low. That missed our marks, but beat predicting no change between like cases. HSE06's isotropic hyperfine couplings were a median of 22% from 9 measured ones. That missed our marks, but beat predicting no change between like cases."], "members": [{"member": "a dangling bond on Si, backed by two C and one N, at H162, 0.7 Å into the 4H-SiC from interface 1, 4H-SiC(11-20) under nitrided SiO₂", "note": "The stack was built round an H atom at this site, so a larger passivant may have less room than one that was there as the insulator grew.", "HSE06": 4.47, "HISS": 4.6, "r²SCAN": 4.54}, {"member": "a dangling bond on Si, backed by two C and one N, at H164, 0.7 Å into the 4H-SiC from interface 2, 4H-SiC(11-20) under nitrided SiO₂", "note": "The stack was built round an H atom at this site, so a larger passivant may have less room than one that was there as the insulator grew.", "HSE06": 4.22, "HISS": 4.37, "r²SCAN": 4.28}], "agreement": {"margin": 0.05, "all methods": {"on_each_member's_sign": {"agree": 2, "disagree": 0}, "on_each_pair's_order": {"agree": 1, "disagree": 0}}, "HISS against HSE06": {"on_each_member's_sign": {"agree": 2, "disagree": 0}, "on_each_pair's_order": {"agree": 1, "disagree": 0}, "mean_difference": 0.14, "mean_absolute_difference_as_percent_of_the_mean_size": 3.2, "mean_absolute_difference_in_changes_between_members_as_percent_of_their_mean_size": 8.0}, "r²SCAN against HSE06": {"on_each_member's_sign": {"agree": 2, "disagree": 0}, "on_each_pair's_order": {"agree": 1, "disagree": 0}, "mean_difference": 0.065, "mean_absolute_difference_as_percent_of_the_mean_size": 1.5, "mean_absolute_difference_in_changes_between_members_as_percent_of_their_mean_size": 4.0}}}, {"quantity": "the energy that passivation takes up, in eV, with atoms exchanged with their elements and the Fermi level at mid-gap in 4H-SiC", "methods_and_checks": ["Plane-wave PAW DFT, with waves that fade out about a cutoff of 510 eV and end at 561, the one k-point (¼, ¼, ¼) and 0.01 eV of Gaussian smearing. The meta-GGA r²SCAN and the screened hybrid HSE06 each relaxed all the atoms, at a fixed lattice. The learned potential PET-MAD proposed the forms. Each defect is in its lowest held charge, and a group such as OH is whole unless a note says otherwise. A layer's band edges are calculated apart, in the same functional on a k-mesh, and lined up by the potential at its inner atoms. They are the bulk material's, and lack a thin layer's confinement, though a monolayer's are those of the lone sheet. A crystal's have r²SCAN's shift from spin–orbit coupling, which nothing else has, and a glass's lie in the tails of its bands. Against 10 measured activation energies of H₂'s reaction with dangling bonds and of the H's loss, with zero-point terms, HSE06 was 0.35 eV off on average (16% of their size). That missed our marks, but beat predicting no change between like cases. The others' mean misses were: HISS 0.36 eV (17%), r²SCAN 0.39 eV (18%). At the Si and Ge of a channel, its barriers counted from H₂ in the gas were on average 0.33 eV too low (21%), and its energies to free an H atom 0.48 eV too high (18%). Some of the measured barriers count from H₂ dissolved in the oxide, which could move that first error by 0.1 eV (6%) either way. Those are all in Si, SiGe, SiC or SiO₂, and no other material's, passivant's or step's energy was checked. r²SCAN's anharmonic X–H stretches were on average 2.6% from 12 measured ones, some of them on free surfaces. That failed our check, as it did no better between like cases than predicting no change. Against 10 measured levels of dangling bonds at Si and SiC under SiO₂, HSE06 was 0.58 eV off on average (28% of the gap). That failed our check, as it did no better between like cases than predicting no change. On Si its +1/0 levels were on average 0.31 eV too low (28%), and its 0/−1 levels 0.13 eV too high (12%). On SiC those of a C adatom over a second-layer C, which may not be the measured centre, were 2.01 eV too high (62%). On the hollow site, which was tried afterwards, its +1/0 level was 0.43 eV too low (13%), and its 0/−1 level 0.92 eV too high (28%). Against 46 measured levels of main-group defects in bulk crystals, placed in the middle of such stacks' channels, HSE06 gave a value for 43, and was 0.13 eV off on average (7% of the gap). That missed our marks, but beat predicting no change between like cases. Against 24 measured levels of transition metals placed likewise, HSE06 was 0.18 eV off on average (13% of the gap). That passed our check. Against 9 measured levels in insulators, which are less surely assigned, HSE06 gave a value for 7, and was 0.54 eV off on average (8% of the insulator's calculated gap), mostly too low. That missed our marks, but beat predicting no change between like cases. Against 36 measured valence offsets at insulators, HSE06 was 0.73 eV off on average (36% of their size), mostly too low. That missed our marks, but beat predicting no change between like cases. HSE06's isotropic hyperfine couplings were a median of 22% from 9 measured ones. That missed our marks, but beat predicting no change between like cases."], "members": [{"member": "a dangling bond on Si, backed by two C and one N, at H162, 0.7 Å into the 4H-SiC from interface 1, 4H-SiC(11-20) under nitrided SiO₂", "note": "The stack was built round an H atom at this site, so a larger passivant may have less room than one that was there as the insulator grew.", "HSE06": -2.99, "HISS": -3.25, "r²SCAN": -3.06}, {"member": "a dangling bond on Si, backed by two C and one N, at H164, 0.7 Å into the 4H-SiC from interface 2, 4H-SiC(11-20) under nitrided SiO₂", "note": "The stack was built round an H atom at this site, so a larger passivant may have less room than one that was there as the insulator grew.", "HSE06": -2.74, "HISS": -3.02, "r²SCAN": -2.79}], "agreement": {"margin": 0.05, "all methods": {"on_each_member's_sign": {"agree": 2, "disagree": 0}, "on_each_pair's_order": {"agree": 1, "disagree": 0}}, "HISS against HSE06": {"on_each_member's_sign": {"agree": 2, "disagree": 0}, "on_each_pair's_order": {"agree": 1, "disagree": 0}, "mean_difference": -0.27, "mean_absolute_difference_as_percent_of_the_mean_size": 9.4, "mean_absolute_difference_in_changes_between_members_as_percent_of_their_mean_size": 8.0}, "r²SCAN against HSE06": {"on_each_member's_sign": {"agree": 2, "disagree": 0}, "on_each_pair's_order": {"agree": 1, "disagree": 0}, "mean_difference": -0.06, "mean_absolute_difference_as_percent_of_the_mean_size": 2.1, "mean_absolute_difference_in_changes_between_members_as_percent_of_their_mean_size": 8.0}}}]}